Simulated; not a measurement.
{"formula": "RbGaAl2Br8", "space_group": "R-3", "property": "relaxed structure and formation energy", "method": {"name": "r²SCAN+rVV10", "program": "dft"}, "notes": ["A learned potential took the relaxation's first steps, and DFT finished it. No distortion of lower symmetry was looked for, except any that an order of spins or orbitals brings, so the crystal may be unstable against one.", "The hull is built from a list of measured and predicted phases of these elements, in the same method. Most of those were relaxed by a learned potential and then loosely by DFT, which in a few left the potential's cell as it was.", "A label such as Br1 counts that element's sites, in the structure's order.", "Our list of phases has no other structure of this formula, so none was compared.", "The gap of a halide in r²SCAN+rVV10 is typically 25 to 35% too narrow, by our tests."], "structure": {"cell": {"a": 6.859, "c": 28.846}, "sites": [["Rb", "3a", 0, 0, 0], ["Ga", "3b", 0, 0, 0.5], ["Al", "6c", 0, 0, 0.255], ["Br", "6c", 0, 0, 0.3347], ["Br", "18f", -0.0039, 0.3699, 0.4378]], "relaxed_in": "r²SCAN+rVV10", "before_relaxation": {"source": "a calculated one from the Alexandria database", "space_group": "R-3", "cell": {"a": 7.065, "c": 30.696}, "sites": [["Rb", "3a", 0, 0, 0], ["Ga", "3b", 0, 0, 0.5], ["Al", "6c", 0, 0, 0.2533], ["Br", "6c", 0, 0, 0.3288], ["Br", "18f", 0.0063, 0.3697, 0.4377]]}}, "values": {"formation_energy_eV_per_atom": -1.304, "energy_above_hull_meV_per_atom": 9, "cohesive_energy_eV_per_atom": 3.24, "band_gap_eV": 4.1, "gap_is_direct": false, "least_direct_gap_eV": 4.24, "density_g_per_cm3": 3.6, "volume_Å3_per_atom": 32.65, "magnetic_order": "none", "dimensions_of_bonding": 3, "is_polar": false, "nearest_neighbours_Å": {"Al–Br": 2.3, "Ga–Br": 3.12, "Rb–Br": 3.7}, "neighbours": {"Rb": "12 Br (6 at 3.70 and 6 at 3.96 Å) [RbBr₁₂ cuboctahedron]", "Ga": "6 Br at 3.12 Å [GaBr₆ octahedron]", "Al": "4 Br (1 at 2.30 and 3 at 2.31 Å) [AlBr₄ tetrahedron]", "Br1": "1 Al at 2.30 Å and 3 Rb at 3.96 Å", "Br2": "1 Al at 2.31 Å, 1 Ga at 3.12 Å (Al–Br–Ga 119°) and 1 Rb at 3.70 Å"}, "lowest_mixture_of_other_formulas": [{"formula": "RbAlBr4", "space_group": "P2/c", "share_of_atoms": 0.5, "formation_energy_eV_per_atom": -1.587, "structure_is_by_analogy": true}, {"formula": "AlBr3", "space_group": "C2/m", "share_of_atoms": 0.333, "formation_energy_eV_per_atom": -1.246, "structure_is_by_analogy": true}, {"formula": "GaBr2", "space_group": "C2/m", "share_of_atoms": 0.125, "formation_energy_eV_per_atom": -0.838, "structure_is_from": "Alexandria"}, {"formula": "Ga", "share_of_atoms": 0.042}], "energy_above_that_mixture_meV_per_atom": 9}, "notes_on_the_results": {"notes": ["Through its 6 Br, Ga shares corners with 6 Al. Through its 4 Br, Al shares corners with 3 Ga. That count leaves out Rb.", "The formation energy is relative to bcc Rb, α-Ga, fcc Al and solid Br₂.", "The AlBr₃ in the mixture lies 26 meV per atom below a measured form, which is in space group P2_1/c (COD 1557154).", "No moments survive from a start with parallel spins.", "The band gap is indirect, from a point near k = (0.13, 0.13, 0.03) to the zone-boundary point k = (0, 0, 1.5). The least direct gap lies at the zone-boundary point k = (0, 0, 1.5). Here k is in the reciprocal axes of the conventional cell."], "on_the_method": {"known_error": "On compounds with a large volume per atom in our tests, it missed measured formation enthalpies by 0.06 eV per atom and volumes by 1.7% on average. Its competing phases and elements may have used any of our builds. Put on one zero, their energies agreed within 0.13 meV per atom in nine of ten, but about one magnetic run in fifty ended in another state."}}, "run_times": {"relaxation_and_ground_state": ["The learned potential PET-MAD, first guess at the structure, which DFT may not use (12 atoms): 12 s on 4 vCPUs (AMD EPYC).", "r²SCAN+rVV10 single point (12 atoms, 25 k-points, spin-polarised): 11 s on 4 vCPUs (Intel Xeon).", "r²SCAN+rVV10 relaxation, 2 runs (12 atoms): 5 s (108 k-points, 2 steps) and 7 s (25 k-points, 6 steps) on 16 vCPUs (Intel Xeon).", "r²SCAN+rVV10 single point with band energies (12 atoms, 25 k-points, bands at 52 k-points): 8 s on 16 vCPUs (Intel Xeon).", "r²SCAN+rVV10 single point with band energies (12 atoms, 25 k-points, bands at 18 k-points): 13 s on 4 vCPUs (Intel Xeon).", "Together these used 7.7 vCPU-minutes."]}}